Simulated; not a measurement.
{"formula": "ScOsH5", "space_group": "Cmcm", "property": "band gap", "method": {"name": "HSE06, without phonons or spin–orbit coupling, but for the values that name the coupling", "program": "dft", "known_error": "In our tests on 13 compounds of Ru, Rh or Os without moments, to which it gave under 2.3 eV, HSE06's gap was always wider than the measured one, by 0.35 eV on average."}, "notes": ["HSE06's band edges were sought on its k-mesh, at points where the ground state's bands lie at or near their edges, and where its own levels pointed to a narrower gap. So a place that symmetry doesn't fix is usually taken from those bands, and is only rough.", "The change that spin–orbit coupling makes to the gap is from HSE06 made self-consistent with it.", "Coordinates of k are in the reciprocal axes of the conventional cell."], "values": {"band_gap_eV": 2.18, "gap_type": "indirect", "valence_top_at": "zone-boundary point k = (0.5, 0.5, 0)", "conduction_bottom_at": "near k = (0.19, 0, 0.33)", "least_direct_gap_eV": 2.31, "least_direct_gap_at": "near k = (0.05, 0, 0.27)", "band_gap_with_spin_orbit_eV": 1.98, "least_direct_gap_with_spin_orbit_eV": 2.16}, "structure": {"cell": {"a": 4.539, "b": 8.076, "c": 5.889}, "sites": [["Sc", "4c", 0, 0.3231, 0.25], ["Os", "4a", 0, 0, 0], ["H", "4c", 0, 0.8782, 0.25], ["H", "16h", 0.2237, 0.3697, 0.5628]], "relaxed_in": "r²SCAN", "starting_structure": "a guess, made by putting other elements into another crystal's structure, and relaxing or resizing it with learned potentials"}, "ground_state": {"method": "r²SCAN", "program": "dft", "energy_above_hull_meV_per_atom": 0, "band_gap_eV": 1.36, "band_gap_with_spin_orbit_eV": 1.25, "magnetic_order": "none"}, "run_times": {"this_property": ["HSE06 single point with band energies, 2 runs (14 atoms): 14 s (180 k-points, bands at 7 k-points) and 14 s (45 k-points, bands at 4 k-points) on 16 vCPUs.", "HSE06+SOC single point with band energies (14 atoms, 45 k-points, bands at 4 k-points): 33 s on 16 vCPUs (AMD EPYC).", "Together these used 16 vCPU-minutes."]}}